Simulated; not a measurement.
{"formula": "ZrMo2O8", "space_group": "C2/m", "property": "point defect", "of": {"defect": "F on O's site", "site": ["O", "4i", 0.3882, 0, 0.6325]}, "method": {"name": "r²SCAN+rVV10 supercell at one k-point, searched from several starting structures in PBEsol, corrected for its size, and set against HSE06's band edges, with the energies of the states that are stable or nearly so from a larger supercell of 132 atoms", "program": "VASP 6.6.1, with our DFT code for the band edges and the permittivity, and pydefect 0.10.1 for the correction", "known_error": "Twenty donors' levels were 0.15 eV from measured ones on average, but the seven deeper than 0.1 eV were 0.4 off and the worst 1.4; formation energies were 0.5 eV off for Schottky and Frenkel pairs, nearly all in halides, and a like calculation of neutral oxygen vacancies was 0.8 eV off; those tests had no larger supercell."}, "notes": ["Only the nearest neighbours are listed, so longer bonds may be left out. An element's sites are numbered in the order in which the structure lists them. In such a compound of Mo, HSE06's gap may be too wide as well as too narrow, and the levels' depths err with it. The edges' error also passes into the formation energies of charged states, and of those with a shallow or localised carrier.", "The remaining notes are on the crystal's structure and ground state.", "In a wide-gap oxide of Ti, V, Nb, Ta, Mo or W, the gap in r²SCAN+rVV10 is typically 0 to 15% below the measured edge of absorption, by our tests."], "caution": "Some of these results are doubtful; see the notes after them.", "values": {"host_band_gap_eV": 4.29, "stable_charges": [1, 0], "further_charges_may_be_stable": true, "transition_levels": [{"charges": "+1/0", "above_valence_band_eV": 3.01, "below_conduction_band_eV": 1.28, "kind": "electron localised at the defect"}], "formation_energy_with_fermi_level_at_valence_band_top_eV": {"+1": -2.4, "0": 0.61}, "formation_energy_with_fermi_level_in_mid_gap_eV": -0.26, "growth_for_these_energies": {"favours_the_defect": "most", "chemical_potentials_from_elements_at_0_K_eV": {"F": -3.09, "O": -1.66}, "in_equilibrium_with": ["the phases into which the crystal would decompose, in its place", "solid ZrO₂ from the Materials Project", "solid ZrF₄ from the Materials Project", "solid Mo₈O₂₃ from the Materials Project"]}, "unpaired_electrons": {"+1": 0, "0": 1}, "capture_of_a_carrier": {"charge_before": 0, "captures": "hole", "zero_phonon_line_eV": 3.01, "relaxation_energy_eV": 1.02, "mean_phonon_energy_meV": 83, "huang_rhys_factor": 12.3, "classical_barrier_to_nonradiative_capture_eV": 0.97, "emission_peak_if_radiative_eV": 1.99, "emission_width_at_300_K_eV": 0.71}}, "structure": {"cell": {"a": 9.713, "b": 6.024, "c": 5.383, "beta": 94.35}, "sites": [["Zr", "2a", 0, 0, 0], ["Mo", "4i", 0.3452, 0, 0.3172], ["O", "4i", 0.1612, 0, 0.284], ["O", "4i", 0.3882, 0, 0.6325], ["O", "8j", 0.107, 0.2446, 0.8243]], "relaxed_in": "r²SCAN+rVV10", "starting_structure": "a calculated one from the Materials Project"}, "ground_state": {"method": "r²SCAN+rVV10", "program": "our DFT code", "energy_above_hull_meV_per_atom": 26, "magnetic_order": "none"}, "notes_on_the_results": {"notes": ["Charges from +1 to −1 were calculated, in a supercell of 66 atoms whose images lie 9.7 Å apart. There, at one mean-value k-point, away from Γ, VASP relaxed 25 defect structures with PBEsol, and then, with r²SCAN+rVV10, the best at each charge that the defect held. A relaxation stops, often at its first step in the second functional, once it is predicted to gain under 4 meV more in the first or 8 meV in the second, and that gain is counted. One that runs out of steps may have up to 50 meV left. The size correction (after Kumagai and Oba) uses a static permittivity of 10 to 24 by axis. Each of three sites of O had its own search through the charges. The numbers here are for the site O2, on which the defect costs least in r²SCAN+rVV10, to within 0.05 eV, at a charge of 0.", "Aligned by the mean electrostatic potential, HSE06's valence-band top lies 0.64 eV below r²SCAN+rVV10's, and its conduction-band bottom 0.34 eV above r²SCAN+rVV10's, whose gap is 3.30 eV with the supercell's settings. Unless it is said below, a deep level stays put while those edges move, so its depth changes by that edge's shift.", "With r²SCAN+rVV10, VASP also relaxed the states that are stable or nearly so in a larger supercell, of 132 atoms whose images lie 12.3 Å apart, and corrected them likewise. That changed their energies by −0.03 eV at +1 and 0.00 eV at 0 with the electron trapped. The results include those changes, while the structures, the relaxation that follows a capture and any other state's energy are the first cell's. Counting from the valence-band top, the first cell alone gave (+1/0) at 2.98 eV.", "At the level (+1/0) the electron is localised on a single Mo (one with 1 F and 4 O neighbours). Its energy is taken from the orbital that it fills, in the distorted cell with that orbital empty, since r²SCAN would spread it out, and moves with the conduction-band bottom from r²SCAN to HSE06. It isn't known whether the defect can turn negative, since no starting structure put a second electron into the first one's distortion.", "At a charge of +1, it has 1 Mo at 1.87 Å, where O had 1 Mo at 1.72 Å. At a charge of 0 the defect has the localised electron. 70% of its orbital is on one Mo, with 11% on one O nearby. The Mo's 4 bonds to O, of 1.74 to 2.30 Å, lengthen by between 0.00 and 0.10 Å, and its bond to F, of 1.87 Å, lengthens by 0.04 Å.", "These energies put the crystal 20 meV per atom above its competing phases of other formulas, which is within the functional's error, so it is taken as level with them, which narrows the chemical potentials' range or fixes them.", "At a charge of 0 the defect can capture a hole from the valence-band top, which frees 3.01 eV. The atoms then move, by 2.7 amu^½ Å in mass-weighted distance, and give 1.02 eV to phonons, so the emission peaks at 1.99 eV. Of that relaxation, 0.33 eV is the correction for the cell's size, mostly for the ions' polarisation beyond it. The motion and its forces are only those within the cell. By the forces that set off that motion, the phonons' mean energy is 83 meV, and so the Huang–Rhys factor is 12. That makes the band 0.68 eV wide at half its height in the cold, and 0.71 eV at 300 K. The two states' parabolas cross 0.97 eV up, which is the classical barrier to capture without light. Any error in HSE06's gap passes into these energies. Stiff modes rule the phonons' mean energy, so the Huang–Rhys factor is a lower bound. The hole is taken from its band's edge, though by this method it first traps itself in this crystal, by 0.69 eV, which would lower the zero-phonon line by as much. In our tests in GaN, this method's emission peaks were 0.15 to 0.9 eV too low.", "At a charge of −1 the extra electrons spread widely from each of the search's usual starting structures that settled in PBEsol, whose conduction band lies too low. So three distorted starting structures were relaxed again at a k-point where that band lies 0.26 eV higher. None gave a settled structure with those electrons localised in the gap. A DX centre isn't ruled out.", "The levels on the other sites are only for information, and are from r²SCAN+rVV10's energies in the first supercell, counted from HSE06's valence-band top. On O1 it costs 0.08 eV more in mid-gap, and has (+1/0) at 2.99 eV. On O3 it costs 0.12 eV more in mid-gap, and has (+1/0) at 3.09 eV.", "By this method an electron also traps itself in the perfect crystal, by 0.34 eV, so no more than the rest of its depth binds it to the defect.", "F₂ and O₂ are taken as no richer than at 1000 K and 1 bar, and all else is at 0 K. With the Fermi level less than 2.40 eV above the valence-band top its energy is below zero, so it would form until it had pushed the Fermi level back.", "The remaining notes are on the crystal's structure and ground state.", "The crystal's relaxation moved far from the starting structure.", "The crystal lies 26 meV per atom above another structure of this formula, a measured one (COD 1540280) in space group C2/c."]}, "run_times": {"this_property": ["Our DFT code, r²SCAN single point, 2 runs (11 atoms): 8 s (72 k-points) and 14 s (240 k-points) on 4 vCPUs (AMD EPYC).", "Our DFT code, r²SCAN single point with band energies (11 atoms, 72 k-points, bands at 123 k-points): 7 s on 16 vCPUs (AMD EPYC).", "Our DFT code, r²SCAN single point with band energies, 2 runs (11 atoms): 8 s (135 k-points, bands at 4 k-points) and 9 s (72 k-points, bands at 19 k-points) on 4 vCPUs (AMD EPYC).", "Our DFT code, HSE06 single point with band energies (11 atoms, 36 k-points, bands at 5 k-points): 49 s on 16 vCPUs (AMD EPYC).", "Our DFT code, r²SCAN DFPT Γ-point phonons, permittivity and Born charges with their ground state (11 atoms, 72 k-points, further k-points of its own for the field's response): 19 s on 16 vCPUs (AMD EPYC).", "pydefect, finite-size charge corrections, 39 runs: 2 to 5 s each on 4 vCPUs, summing to 1.7 min.", "Its runs, timed or not, include those on the perfect crystal, and any on an element, but not those behind its hull of competing phases."]}}